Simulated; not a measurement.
{"formula": "Zr2Ni2AlSb", "space_group": "I-42d", "property": "orbital make-up of the electronic states", "method": {"name": "r²SCAN, with Löwdin's projections of the states", "program": "our DFT code", "known_error": "In our tests on 61 crystals, our DFT code and VASP agreed within 0.05 eV on a centre and 1 point on a share nine times in ten, but another choice of orbitals often changes a share by 10 to 60% of itself, and typically moves a centre by 0.1 eV, or by 0.3 for an early metal's d and 0.7 for a metal's p."}, "notes": ["Our DFT code projects the states on free atoms' orbitals, made orthogonal by Löwdin's method, and our own script averages over energy, so counts and shares are approximate.", "A shell's centre is the mean energy of the middle 80% of its filled states, over all its element's atoms, and its marks are the means around their 10% and 90% points. Its count includes its share of the bonds, so a formally empty shell has one too.", "Energies are from the valence-band top, and states are counted down to −12 eV, or −17 for Zr 4d, Al 3p, Sb 5s and Sb 5p. A shell may have gaps between its marks, so its centre is a mean and needn't be a level. Weight in a distant band can pull a mark far out, and the centre too.", "The shares of the highest filled and the lowest empty state are means over any states that are degenerate with them. Those within 0.3 eV can differ, since a flatter band nearby can outweigh that state.", "The rest of the states lies in shells that aren't named, such as most elements' outer s, or in no orbital, as between the atoms. Most metals' empty p shells aren't projected on, so their neighbours' counts and shares take in part of that weight.", "These states are calculated without spin–orbit coupling, which would split Sb 5p.", "The remaining notes are on the crystal's structure and ground state.", "In an intermetallic compound, boride, carbide or silicide of a transition metal, the gap in r²SCAN can be too wide as well as too narrow."], "values": {"filled_shells": {"Zr 4d": {"electrons_per_atom": 3.1, "centre_eV": -1.89, "lower_mark_eV": -4.8, "upper_mark_eV": -0.2}, "Ni 3d": {"electrons_per_atom": 8.8, "centre_eV": -1.96, "lower_mark_eV": -3.0, "upper_mark_eV": -1.1}, "Al 3p": {"electrons_per_atom": 2.5, "centre_eV": -1.67, "lower_mark_eV": -4.2, "upper_mark_eV": -0.2}, "Sb 5s": {"electrons_per_atom": 1.5, "centre_eV": -10.04, "lower_mark_eV": -10.6, "upper_mark_eV": -6.7}, "Sb 5p": {"electrons_per_atom": 3.7, "centre_eV": -3.33, "lower_mark_eV": -5.1, "upper_mark_eV": -0.8}}, "shares_within_0.3_eV_of_the_valence_band_top_percent": {"Zr 4d": 49, "Al 3p": 25, "Ni 3d": 15, "Sb 5p": 3, "the rest": 7}, "shares_within_0.3_eV_of_the_conduction_band_bottom_percent": {"Zr 4d": 42, "Ni 3d": 36, "Al 3p": 13, "Sb 5p": 5, "the rest": 4}, "shares_of_the_highest_filled_state_percent": {"Al 3p": 51, "Zr 4d": 36, "Ni 3d": 3, "Sb 5p": 3, "the rest": 7}, "shares_of_the_lowest_empty_state_percent": {"Ni 3d": 43, "Zr 4d": 36, "Al 3p": 14, "Sb 5p": 4, "the rest": 3}}, "structure": {"cell": {"a": 6.022, "c": 12.049}, "sites": [["Zr", "8c", 0, 0, 0.244], ["Ni", "8d", 0.2454, 0.25, 0.125], ["Al", "4a", 0, 0, 0], ["Sb", "4b", 0, 0, 0.5]], "relaxed_in": "r²SCAN", "starting_structure": "a calculated one from the Open Quantum Materials Database"}, "ground_state": {"method": "r²SCAN", "program": "our DFT code", "energy_above_hull_meV_per_atom": 0, "magnetic_order": "none"}, "run_times": {"this_property": ["Our DFT code, r²SCAN single point with density of states (12 atoms, 6×6×6 k-mesh, 11×11×11 k-mesh for the density of states): 38 s on 16 vCPUs (AMD EPYC)."]}}